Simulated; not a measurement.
{"formula": "Rb6CuSi2O8", "space_group": "P-1", "property": "electric field gradients and quadrupole couplings", "method": {"name": "r²SCAN+U (U = 3 eV on Cu)", "program": "dft", "known_error": "In our tests on 74 crystals, none a known magnet or with a U, 83 quadrupole couplings lay typically 10% from the measured ones, but small ones can be far off, and in four salts with nearly degenerate d orbitals Fe's Mössbauer splittings were mostly 1.6 to 3 times too large."}, "notes": ["The gradients are for atoms at rest. Vzz is the tensor's principal value of largest size. A coupling is the size of eQVzz/h, for the isotope's tabulated quadrupole moment Q (Stone, IAEA, INDC(NDS)-0833, 2021). A site's number counts its element's sites in the structure's order.", "The gradients are those of the magnetic state, whose order, uneven filling of the orbitals or slight distortion can give a site a gradient or an asymmetry that the structure's symmetry forbids. Where it makes a site's atoms differ, the largest is given. An NQR line leaves out the hyperfine field of that order, which would split it.", "The remaining notes are on the crystal's structure and ground state.", "In our tests on ten oxides and oxychlorides of divalent Cu, the gap in r²SCAN with a U missed measured ones by 0.4 eV on average, and was from 1.0 too narrow to 0.4 too wide.", "r²SCAN+U can choose the wrong magnetic order, or give one to a crystal that really has none."], "caution": "Some of these results are doubtful; see the notes after them.", "structure": {"cell": {"a": 6.457, "b": 6.901, "c": 7.76, "alpha": 84.72, "beta": 87.33, "gamma": 69.86}, "sites": [["Rb", "2i", 0.1999, 0.198, 0.5212], ["Rb", "2i", 0.2755, 0.3072, 0.0482], ["Rb", "2i", 0.3444, 0.6696, 0.3349], ["Cu", "1a", 0, 0, 0], ["Si", "2i", 0.2172, 0.7477, 0.7718], ["O", "2i", 0.0095, 0.0416, 0.2465], ["O", "2i", 0.1714, 0.5466, 0.7118], ["O", "2i", 0.2445, 0.7361, 0.9861], ["O", "2i", 0.4281, 0.7827, 0.6693]], "relaxed_in": "r²SCAN+U (U = 3 eV on Cu)", "starting_structure": "a guess, made by putting other elements into another crystal's structure, and relaxing or resizing it with learned potentials"}, "values": {"sites": {"Rb1": {"Vzz_1e21_V_per_m2": -3.19, "asymmetry": 0.18, "isotope": "87Rb", "quadrupole_coupling_size_MHz": 10.3, "highest_NQR_line_MHz": 5.18}, "Rb2": {"Vzz_1e21_V_per_m2": 7.53, "asymmetry": 0.37, "isotope": "87Rb", "quadrupole_coupling_size_MHz": 24.3, "highest_NQR_line_MHz": 12.4}, "Rb3": {"Vzz_1e21_V_per_m2": 10.8, "asymmetry": 0.32, "isotope": "87Rb", "quadrupole_coupling_size_MHz": 35.0, "highest_NQR_line_MHz": 17.8}, "Cu": {"Vzz_1e21_V_per_m2": -3.43, "asymmetry": 0.66, "Vzz_axis": "at 89° to its shortest bond (to O)", "isotope": "63Cu", "quadrupole_coupling_size_MHz": 18.2, "highest_NQR_line_MHz": 9.77}, "Si": {"Vzz_1e21_V_per_m2": 2.71, "asymmetry": 0.36}, "O1": {"Vzz_1e21_V_per_m2": -4.74, "asymmetry": 0.97, "isotope": "17O", "quadrupole_coupling_size_MHz": 2.93, "highest_NQR_line_MHz": 0.78}, "O2": {"Vzz_1e21_V_per_m2": 3.63, "asymmetry": 0.32, "isotope": "17O", "quadrupole_coupling_size_MHz": 2.25, "highest_NQR_line_MHz": 0.66}, "O3": {"Vzz_1e21_V_per_m2": 4.53, "asymmetry": 0.93, "isotope": "17O", "quadrupole_coupling_size_MHz": 2.8, "highest_NQR_line_MHz": 0.75}, "O4": {"Vzz_1e21_V_per_m2": 3.82, "asymmetry": 0.31, "isotope": "17O", "quadrupole_coupling_size_MHz": 2.37, "highest_NQR_line_MHz": 0.697}}}, "ground_state": {"method": "r²SCAN+U", "program": "dft", "energy_above_hull_meV_per_atom": 0, "magnetic_order": "antiferromagnetic"}, "notes_on_the_results": {"notes": ["By Löwdin's projections, Cu's d orbitals hold 9.36 electrons, and dxy + dx²−y² − (dxz + dyz)/2 − dz² is −0.53, with z along the axis of Vzz. These counts move charge from anions to cations, so they compare only between sites with like neighbours, and to about 0.03 electron. A positive imbalance makes Vzz more positive, but uneven p orbitals, which aren't counted, often outweigh it.", "Where the asymmetry is near 1, Vzz's sign and axis say little.", "The remaining notes are on the crystal's structure and ground state.", "The electrons with a U may settle in several states, and this is the lowest that a search found in this cell."]}, "run_times": {"this_property": ["r²SCAN+U single point with electric field gradients (34 atoms, 72 k-points, spin-polarised): 36 s on 16 vCPUs (AMD EPYC).", "r²SCAN+U single point (34 atoms, 72 k-points, spin-polarised): 2.4 min on 16 vCPUs (Intel Xeon).", "Together these used 48 vCPU-minutes."]}}